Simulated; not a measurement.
{"step": "the N vacancy + H₂ → 2 H on its cations, in a cell of charge +1", "site": "a vacancy of N", "place": "4.1 Å into the GaN from interface 1, the Ga face, (0001), of GaN under Al₂O₃", "stack": "Al₂O₃ on GaN(0001)", "series": ["the reactions of one N vacancy (at N93, a vacancy of N) in a stack of Al₂O₃ on GaN(0001), by the reagent", "the step the N vacancy + H₂ → 2 H on its cations, in a cell of charge +1, at the N vacancy of GaN in a stack of Al₂O₃ on GaN(0001), by its depth at interface 1, the Ga face, (0001), of GaN under Al₂O₃"], "model": "The clean cell has 285 atoms and is 11.5 × 11.5 Å in the plane. It repeats 13 Å of GaN and 11 Å of amorphous Al₂O₃, with no vacuum. The cell is a periodic stack of 13 Å of GaN(0001), at its own r²SCAN lattice in the plane, and 11 Å of amorphous Al₂O₃, of about 3.2 g/cm³. The channel's two faces have 14 Ga–O, 12 N–Al, 3 N–H and 1 Ga–H bonds. The film has just enough oxygen to close every shell. The learned potentials NEP89 and PET-MAD melted the film and cooled it over about 110 ps, with restraints that kept the faces' chosen bonds, the layers and a small dipole, and hindered its crystallising. It was chosen from several such quenches for a clean gap and a weak field in the channel, in r²SCAN. r²SCAN made and undid 24 defects in it, to let it settle, and relaxed its atoms and its period. A real interface has many local structures, and this is only one model. The disorder of so small a cell leaves a built-in field of about 0.9 V/nm in the film, in HSE06, which shifts its levels with depth. The Al₂O₃ has partly ordered, following the crystal, with its O in five planes, so it is no true glass, though its band edges are taken as the glass's.", "method": "Plane-wave PAW DFT in our DFT code, with waves that fade out about a cutoff of 510 eV and end at 561, the one k-point (¼, ¼, ¼) and 0.01 eV of Gaussian smearing. A model of springs sketched routes for this step, with its possible partners and the sides from which they meet. A learned potential followed those, and proposed 4 routes. The meta-GGA r²SCAN took a single point at each one's top, and relaxed the ends of each, with all atoms free in a fixed lattice. It ran a climbing-image nudged elastic band of five inner images on 3 of them, and the one with about the lowest top is given, with a preference for the named bonds and for low ends. The screened hybrid HSE06 then relaxed that route's ends and band again. The values in the double range-separated hybrid HISS are single points on HSE06's structures. A charge's periodic images are removed by this study's own solution of Komsa and Pasquarello's model for layered dielectrics. A band edge is the bulk's in the same functional, lined up by the potential in its layer. Every functional's start, top and end were solved with a search for lower electronic states. This is one step at one site of one model, and another mechanism can be lower. The energies have no vibrations, tunnelling or temperature.", "known_errors": "Against 10 measured activation energies of H₂'s reaction with dangling bonds and of the H's loss, with zero-point terms, HSE06 was 0.35 eV off on average (16% of their size). That missed our marks, but beat predicting no change between like cases. The others' mean misses were: HISS 0.36 eV (17%), r²SCAN 0.39 eV (18%). At the Si and Ge of a channel, its barriers counted from H₂ in the gas were on average 0.33 eV too low (21%), and its energies to free an H atom 0.48 eV too high (18%). Some of the measured barriers count from H₂ dissolved in the oxide, which could move that first error by 0.1 eV (6%) either way. Those are all in Si, SiGe, SiC or SiO₂, and no other material's, passivant's or step's energy was checked. In 162 cases drawn at random, a wider search from another seed found a top over 0.1 eV lower in r²SCAN for 11, by up to 1.05 eV (65% of its barrier). In 124 cases, VASP's r²SCAN barrier on the same structures differed by 0.01 eV on average (0.9%).", "notes": ["In HSE06 and r²SCAN the start's H₂ is stretched, so it is bound to the site and not free."], "conventions": "The reaction energy is the end's less the start's. Each is this route's own local minimum, with the reactants or the products side by side, and their lowest form can lie well under it. Atoms keep their numbers in the clean stack, but for added ones and the site's own H, which follow those, and z runs across the layers. Each near atom is given in one periodic image, so a bond may cross the cell's edge. An IAO charge is an atom's charge in our DFT code's intrinsic atomic orbitals. This thin cell's gap is wider than the bulk's, so it can hold a carrier on atoms that it would leave in a thick layer.", "bonds_in_HSE06": {"broken": ["H286–H287"], "formed": ["Ga108–H286", "Ga109–H287", "Ga118–H287"]}, "barrier_eV": {"HSE06": 0.1, "HISS": 0.11, "r²SCAN": 0.05}, "reverse_barrier_eV": {"HSE06": 1.94, "HISS": 2.19, "r²SCAN": 1.93}, "reaction_energy_eV": {"HSE06": -1.84, "HISS": -2.07, "r²SCAN": -1.88}, "agreement_of_the_functionals": {"spread_of_the_barrier": "0.06 eV, or 60% of HSE06's barrier", "all_give_the_reaction_energy_one_sign": true}, "paths": {"HSE06": {"distance_along_it_angstrom": [0.0, 0.45, 0.82, 1.45, 2.1, 2.76, 3.31], "uncorrected_energy_eV": [0.0, 0.04, 0.09, -0.66, -1.42, -1.76, -1.84], "lengths_angstrom": {"Ga78–H286": [1.99, 1.83, 1.7, 1.57, 1.62, 1.69, 1.72], "Ga108–H286": [2.52, 2.48, 2.43, 2.41, 2.14, 1.8, 1.74], "Ga109–H287": [2.8, 2.53, 2.29, 1.84, 1.64, 1.71, 1.75], "Ga118–H286": [2.56, 2.52, 2.5, 2.49, 2.41, 2.62, 2.82], "Ga118–H287": [2.23, 2.23, 2.19, 2.16, 2.19, 1.83, 1.73], "H286–H287": [0.78, 0.81, 0.9, 1.48, 1.8, 1.86, 1.87]}}, "r²SCAN": {"distance_along_it_angstrom": [0.0, 0.66, 1.24, 1.8, 2.39, 2.87, 3.42], "uncorrected_energy_eV": [0.0, 0.05, -0.49, -1.3, -1.67, -1.87, -1.89], "lengths_angstrom": {"Ga78–H286": [1.95, 1.71, 1.58, 1.59, 1.66, 1.71, 1.71], "Ga108–H286": [2.51, 2.44, 2.41, 2.24, 1.88, 1.73, 1.73], "Ga109–H287": [2.74, 2.33, 1.92, 1.65, 1.67, 1.73, 1.74], "Ga118–H286": [2.55, 2.49, 2.48, 2.42, 2.52, 2.73, 2.81], "Ga118–H287": [2.21, 2.18, 2.13, 2.18, 1.91, 1.75, 1.72], "H286–H287": [0.78, 0.88, 1.37, 1.76, 1.84, 1.87, 1.88]}}}, "hydrogen's_vibrations_in_r²SCAN": {"moving_atoms_with_all_others_held": ["H286", "H287"], "harmonic_modes_per_cm": {"start": [429, 683, 888, 934, 1024, 3505], "top": ["288i", 623, 913, 1029, 1412, 2272], "end": [610, 777, 829, 1270, 1510, 1520]}, "zero_point_energy_to_add_eV": {"barrier": {"H": -0.075, "D": -0.053}, "reverse_barrier": {"H": -0.017, "D": -0.012}, "reaction_energy": {"H": -0.059, "D": -0.042}}}, "rates": {"about": "Estimates as (kT/h) exp(−barrier/kT), with any zero-point term above, and with no entropy or tunnelling. They are for atoms that already lie as at that end, so the supply of a reactant isn't in them. A barrier under 0.15 eV has none, nor has a path with no top between its ends, or an end that is held or that lies over a dip. The isotope ratio is from the harmonic partition functions of the modes above. An error of 0.1 eV is a factor of 18 at 125 °C, and of 6 at 400 °C.", "reverse at 125 °C": {"log10_per_second": {"HSE06": -11.4, "HISS": -14.6, "r²SCAN": -11.3}, "spread_in_decades": 3.3, "rate_over_that_with_D_for_every_moving_H": 1.3}, "reverse at 400 °C": {"log10_per_second": {"HSE06": -1.3, "HISS": -3.1, "r²SCAN": -1.2}, "spread_in_decades": 1.9, "rate_over_that_with_D_for_every_moving_H": 1.3}}, "electrons_in_HSE06": {"gap of GaN, eV": 3.21, "start": {"iao_charges": {"H286": 0.01, "H287": 0.04, "Ga108": 0.71, "Ga109": 0.54, "Ga118": 0.73, "Ga78": 0.87}, "localised orbitals over the valence edge of GaN": [{"eV": 0.4, "spin": "both", "filling": 1.0, "largest_shares": {"Ga109": 0.18, "H287": 0.12, "Ga108": 0.08, "Ga118": 0.07}}, {"eV": 3.45, "spin": "both", "filling": 0.0, "largest_shares": {"Ga118": 0.17, "H287": 0.09, "Ga109": 0.06, "Ga108": 0.06}}]}, "top": {"iao_charges": {"H286": -0.09, "H287": 0.06, "Ga108": 0.77, "Ga109": 0.56, "Ga118": 0.76, "Ga78": 0.82}, "localised orbitals over the valence edge of GaN": [{"eV": 0.68, "spin": "both", "filling": 1.0, "largest_shares": {"H287": 0.15, "Ga109": 0.14, "H286": 0.14, "N124": 0.05}}, {"eV": 3.4, "spin": "both", "filling": 0.0, "largest_shares": {"Ga118": 0.15, "H287": 0.11, "Ga108": 0.06, "Ga109": 0.05}}]}, "end": {"iao_charges": {"H286": -0.18, "H287": -0.19, "Ga108": 0.8, "Ga109": 0.81, "Ga118": 0.8, "Ga78": 0.8}, "localised orbitals over the valence edge of GaN": [{"eV": 3.54, "spin": "both", "filling": 0.0, "largest_shares": {"Ga109": 0.07, "H287": 0.07, "Ga118": 0.07, "H286": 0.04}}]}}, "ends_in_HSE06": {"start": [{"atom": "H286", "bonds_angstrom": {"H287": 0.778}}, {"atom": "H287", "bonds_angstrom": {"H286": 0.778}}, {"atom": "Ga108", "bonds_angstrom": {"N123": 1.915, "N96": 1.916, "N92": 1.941}, "bond_angles_degrees": [110.2, 111.4, 115.9]}, {"atom": "Ga109", "bonds_angstrom": {"N94": 1.974, "N97": 1.983, "N124": 1.997}, "bond_angles_degrees": [103.9, 108.4, 108.5]}, {"atom": "Ga118", "bonds_angstrom": {"N104": 1.906, "N133": 1.917, "N103": 1.943}, "bond_angles_degrees": [110.9, 112.9, 116.8]}, {"atom": "Ga78", "bonds_angstrom": {"N64": 1.877, "N73": 1.89, "N63": 1.891}, "bond_angles_degrees": [117.9, 118.4, 120.3]}], "end": [{"atom": "H286", "bonds_angstrom": {"Ga78": 1.718, "Ga108": 1.738}, "bond_angles_degrees": [146.8]}, {"atom": "H287", "bonds_angstrom": {"Ga118": 1.73, "Ga109": 1.746}, "bond_angles_degrees": [157.6]}, {"atom": "Ga108", "bonds_angstrom": {"H286": 1.738, "N92": 1.9, "N96": 1.902, "N123": 1.942}, "bond_angles_degrees": [95.7, 97.6, 110.6, 112.0, 117.8, 122.3]}, {"atom": "Ga109", "bonds_angstrom": {"H287": 1.746, "N94": 1.899, "N97": 1.93, "N124": 1.935}, "bond_angles_degrees": [90.6, 95.0, 111.3, 112.8, 118.4, 127.3]}, {"atom": "Ga118", "bonds_angstrom": {"H287": 1.73, "N104": 1.897, "N133": 1.927, "N103": 1.931}, "bond_angles_degrees": [91.9, 95.5, 111.9, 113.4, 118.1, 124.2]}, {"atom": "Ga78", "bonds_angstrom": {"H286": 1.718, "N63": 1.909, "N73": 1.917, "N64": 1.917}, "bond_angles_degrees": [88.8, 109.8, 111.8, 112.9, 115.6, 116.5]}]}, "near_atoms_in_HSE06_angstrom": {"start": {"H287": [-0.13, -0.47, -0.31], "H286": [-0.28, -1.1, -0.75], "Ga78": [0.06, 0.25, -2.18], "Ga108": [1.5, -1.02, 1.03], "Ga118": [-1.85, -0.23, 1.08], "Ga109": [0.49, 1.94, 0.97], "N103": [-2.11, -2.0, 0.31], "N92": [0.95, -2.74, 0.31], "N73": [-1.75, -0.24, -2.39], "N63": [1.43, -1.03, -2.41], "N64": [0.51, 2.07, -2.33], "N96": [3.15, -0.47, 0.22], "N104": [-3.03, 1.04, 0.27], "Ga88": [-2.14, -2.02, -1.67], "Ga77": [0.96, -2.79, -1.67], "N94": [-0.8, 3.28, 0.31], "N97": [2.23, 2.56, 0.27], "Ga138": [0.07, 0.23, 3.4], "N123": [1.46, -1.02, 2.94], "N133": [-1.78, -0.25, 2.99], "Ga106": [-0.8, -3.31, 1.01], "Ga81": [3.17, -0.49, -1.73], "N124": [0.54, 2.04, 2.97], "Ga119": [-2.57, 2.81, 0.96], "N61": [-0.81, -3.28, -2.32], "Ga58": [-1.76, -0.25, -4.35], "Ga115": [-3.91, -2.54, 0.91], "Ga48": [1.43, -1.05, -4.38], "Ga107": [2.27, -4.06, 0.96], "Ga141": [3.25, -0.42, 3.48], "Ga49": [0.52, 2.1, -4.32], "Ga112": [4.49, -1.76, 0.87], "N33": [0.06, 0.27, -4.88], "Ga116": [-4.82, 0.55, 0.93], "Ga110": [-0.36, 5.07, 0.98]}, "top, those over 0.1 Å from the start": {"H287": [0.0, 0.0, 0.0], "H286": [-0.14, -0.61, -0.65]}, "end, those over 0.1 Å from the start": {"H287": [-0.52, 0.8, 0.97], "H286": [0.55, -0.16, -0.23], "Ga78": [0.14, 0.2, -1.86], "Ga108": [1.53, -1.12, 0.85], "Ga109": [0.45, 2.25, 1.07], "N73": [-1.67, -0.23, -2.28], "N94": [-0.87, 3.38, 0.3], "N123": [1.39, -0.97, 2.78], "Ga58": [-1.7, -0.24, -4.27]}}, "other_routes_in_r²SCAN": ["Its top lies 0.03 eV over the given one's.", "Its top lies 0.03 eV over the given one's."], "run_times": ["r²SCAN relaxation in our DFT code (285 atoms): 92 s on 16 vCPUs (AMD EPYC).", "r²SCAN single point with a search for lower states in our DFT code, 4 runs (285 to 286 atoms): 141 to 499 s each on 16 vCPUs (AMD EPYC, Intel Xeon).", "sketches of the reaction's routes from a model of springs: 3 s on 2 vCPUs (Intel Xeon).", "searches for saddles and their ends with a learned potential, and not DFT (286 atoms): 29 s on one shared H100.", "r²SCAN single point in our DFT code, 4 runs (286 atoms): 44 to 254 s each on 16 vCPUs (AMD EPYC, Intel Xeon).", "r²SCAN relaxation of a reaction's end in our DFT code, 8 runs (286 atoms): 127 to 859 s each on 16 vCPUs (Intel Xeon).", "r²SCAN elastic band in our DFT code, 3 runs (286 atoms): 1,014 to 4,524 s each on 16 vCPUs (AMD EPYC, Intel Xeon).", "HSE06 relaxation in our DFT code (285 atoms): 342 s on 16 vCPUs (AMD EPYC).", "HSE06 single point with a search for lower states in our DFT code (285 atoms): 611 s on 32 vCPUs (AMD EPYC).", "HSE06 relaxation of a reaction's end in our DFT code, 2 runs (286 atoms): 18 s each on one H100.", "HSE06 elastic band in our DFT code (286 atoms): 106 s on one H100.", "HSE06 single point with a search for lower states in our DFT code, 3 runs (286 atoms): 39 to 40 s each on one H100.", "HISS single point with a search for lower states in our DFT code, 3 runs (286 atoms): 65 to 80 s each on one H100.", "HISS single point with a search for lower states in our DFT code (285 atoms): 607 s on 32 vCPUs (AMD EPYC).", "r²SCAN displacements of hydrogen in our DFT code, 3 runs (286 atoms): 307 to 554 s each on 16 vCPUs (AMD EPYC, Intel Xeon)."]}